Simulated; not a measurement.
{"formula": "RbCuZrS3", "space_group": "Cmcm", "property": "band gap under pressure", "method": {"name": "r²SCAN, from cells of slightly less and more volume with the shape and atoms relaxed, at 0 K", "program": "dft", "known_error": "In our tests of r²SCAN on nine mostly stiff crystals without moments, the gap's dE/d ln V was on average 1.0 eV from the measured one and its dE/dP 7 meV per GPa, though a soft crystal's error per GPa can be many times that."}, "notes": ["The remaining notes are on the crystal's structure and ground state.", "r²SCAN puts Cu's and Ag's filled d levels too high, so such a compound's gap is typically 0.6 to 1.1 eV too narrow, and can close."], "caution": "Some of these results are doubtful; see the notes after them.", "values": {"gap_slope_with_pressure_meV_per_GPa": -6.3, "gap_slope_with_log_volume_eV": 0.25, "least_direct_gap_slope_with_log_volume_eV": 0.25, "hydrostatic_bulk_modulus_GPa": 39.9}, "structure": {"cell": {"a": 3.767, "b": 14.742, "c": 9.83}, "sites": [["Rb", "4c", 0, 0.2571, 0.25], ["Cu", "4c", 0, 0.5345, 0.25], ["Zr", "4a", 0, 0, 0], ["S", "4c", 0, 0.9416, 0.25], ["S", "8f", 0, 0.3841, 0.553]], "relaxed_in": "r²SCAN", "starting_structure": "a calculated one from the Alexandria database"}, "ground_state": {"method": "r²SCAN", "program": "dft", "energy_above_hull_meV_per_atom": 0, "band_gap_eV": 0.85, "magnetic_order": "none"}, "notes_on_the_results": {"notes": ["With 2% less and more volume (steps of 0.02 in ln V), and the shape and atoms relaxed, the pressure changes by +0.84 and −0.76 GPa, which is a bulk modulus of 39.9 GPa. Each 1% of volume changes a by 0.21%, b by 0.61% and c by 0.18%.", "The r²SCAN gap changes by −5 meV when squeezed and by +5 meV when stretched, so dE/d ln V is 0.25 eV and dE/dP is −6.3 meV per GPa.", "The gap stays direct, so the least direct gap has nearly the same slope.", "A slope of under 1 eV in the volume is within the method's error, so even its sign is unsure."]}, "run_times": {"this_property": ["r²SCAN relaxation in a fixed cell, 6 runs (12 atoms, 144 k-points): from 7 s to 48 s (both of those: 1 step) on 16 vCPUs, summing to 1.8 min.", "r²SCAN single point with band energies, 2 runs (12 atoms, 120 k-points, bands at 26 k-points): 22 s each on 4 vCPUs (Intel Xeon).", "r²SCAN single point with band energies (12 atoms, 96 k-points, bands at 54 k-points): 8 s on 16 vCPUs (AMD EPYC).", "Together these used 33 vCPU-minutes."]}}